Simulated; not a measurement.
{"formula": "Sc2Rh5Sb", "space_group": "Pbam", "property": "optical response and colour of a metal", "method": {"name": "r²SCAN", "program": "dft", "known_error": "In our tests on 21 metals, its reflectance near 633 nm missed the measured one by 4 percentage points in the median, but by 19 to 28 in copper, TiN and AuAl₂, and in an earlier test by 38 in VN."}, "notes": ["The spectrum is that of independent particles, without local fields or spin–orbit coupling. The free electrons' damping isn't calculated, but taken as 0.1 eV. The transitions between bands are smeared by 0.1 eV, and their lifetimes, which would smooth peaks and dips, are left out.", "A reflectance is a flat surface's at normal incidence, and the colour is that of its mirror reflection in daylight. They and ε are means over polarisations. The film is free-standing and has that mean ε, and the sunlight is AM1.5G. The sphere is far smaller than the wavelength, and a value for a range is a mean over photon energy.", "The lowest plasmon is taken as the first energy at which ε₁ rises through zero with an ε₂ under 2, or under 5 if that zero is sharp. The strongest peak of energy loss can lie far higher. Over 8 eV ε₁ often grazes zero, so the plasmon can be many eV wide, and another zero could have counted. Its energy hasn't been tested against measurement."], "values": {"unscreened_plasma_energy_of_free_electrons_eV": 2.97, "least_unscreened_plasma_energy_over_polarisations_eV": 2.51, "polarisation_of_plasmon_and_onset": "along a", "lowest_plasmon_eV": 11.21, "interband_onset_eV": null, "reflectance_percent": {"450 nm": 55, "550 nm": 58, "633 nm": 56, "650 nm": 56}, "permittivity_at_633_nm": {"ε1": 8.0, "ε2": 29}, "interband_ε2": {"0.5 eV": 66, "0.75 eV": 37, "1 eV": 29, "1.25 eV": 19, "1.5 eV": 26, "2 eV": 29, "3 eV": 18, "5 eV": 10}, "colour_CIELAB": {"L*": 80, "a*": -2, "b*": 1, "C*": 2}, "sunlight_absorbed_by_an_opaque_piece_percent": 44, "daylight_through_a_10_nm_film_percent": 15, "width_of_hyperbolic_range_eV": 0.0, "absorption_of_a_small_sphere_in_water_um2_per_um3": {"400 to 700 nm": 11, "700 to 1350 nm": 4.2}, "mean_interband_ε2_from_800_to_2500_nm": 32}, "structure": {"cell": {"a": 5.52, "b": 10.921, "c": 4.126}, "sites": [["Sc", "4g", 0.1815, 0.1413, 0], ["Rh", "2b", 0, 0, 0.5], ["Rh", "4g", 0.199, 0.3864, 0], ["Rh", "4h", 0.0598, 0.7481, 0.5], ["Sb", "2d", 0, 0.5, 0.5]], "relaxed_in": "r²SCAN", "starting_structure": "a calculated one from the Alexandria database"}, "ground_state": {"method": "r²SCAN", "program": "dft", "energy_above_hull_meV_per_atom": 0, "magnetic_order": "none"}, "notes_on_the_results": {"notes": ["The free electrons' plasma energy is 2.97 eV (3.4 along a, 2.5 along b and 2.9 along c). The plasmon is given for light polarised along a, where the crystal conducts best. That polarisation's ε₁ first rises through zero at 0.98 eV, but with an ε₂ of 27 that is too damped to count as a plasmon. The lowest zero that is sharp, or has little loss, is the plasmon at 11.21 eV.", "Up to 8 eV, the mean ε₂ of the transitions between bands has a local peak of 30 at 1.8 eV. For light polarised along a, the ε₂ of the transitions between bands is already over 1 at 0.3 eV, the lowest energy that is looked at, so no onset is given. A clear window, in which it stays under 1 just above the plasmon, is looked for only where the plasmon lies under 5 eV.", "At 633 nm, depending on the polarisation, it reflects 58% along a, 58% along b and 53% along c, a contrast of 6 points by the unrounded values.", "The absorption of a small sphere of it in water has no strong, clear peak between 0.5 and 5 eV, but rises to 52 μm² per μm³ by 5 eV. The sphere's plasmon needs ε₁ near −3.5 and a small ε₂.", "From 2.61 eV to 3.50 eV, ε₁ is negative for one polarisation and positive for another, and that is the widest of several such stretches. But to count as hyperbolic it has to be larger in size than ε₂ in both, and no such range is 0.05 eV wide. Within that stretch it comes nearest at 2.80 eV, where ε is −5.1 + 17i along a, −3.6 + 22i along b and 3.9 + 18i along c."]}, "run_times": {"this_property": ["r²SCAN single point with independent-particle optics (16 atoms, 240 k-points, 120-point k-mesh for the optics, 270 bands, k·p interpolation between the k-points): 4.3 min on 4 vCPUs (Intel Xeon)."]}}